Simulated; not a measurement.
{"series": "Mo on Si's site in different crystals, at a charge of +2, as a scatterer of heat", "what_changes": "the host, in order of its own conductivity", "about": "These values are gathered from the members' own records, and the series may have further members that aren't given here. A pair of members is compared in the methods that have both. The methods disagree on it if two put it in opposite orders, each by more than any stated margin, and it's otherwise too close to tell if one is within that margin. Signs are counted likewise. A percentage is null where the mean size is within the margin. Agreement between methods doesn't show that they're right.", "quantities": [{"quantity": "the thermal resistivity that 1e20 defects per cm³ add at 300 K, in m K/kW", "methods_and_checks": ["Each value is from VASP's force constants in that method, our T-matrix for one defect, and phono3py's Boltzmann equation, with our own sum over the three lowest branches. HSE06 and PBEsol take part of their force constants from r²SCAN, so the three aren't independent. Scattering by free carriers is left out, and for dopants that give them the measured added resistivity is typically four times r²SCAN's. For other impurities r²SCAN's is typically off by a factor of 1.6, either way. Both missed our pass mark of 1.5. Defects nearly always lower the conductivity, so the tally of signs says little here."], "members": [{"member": "4H-SiC", "note": "It's at 2a (0, 0, 0).", "r²SCAN": 4.04, "HSE06": 3.95, "PBEsol": 4.43}, {"member": "3C-SiC", "r²SCAN": 3.47, "HSE06": 3.43, "PBEsol": 3.85}], "agreement": {"all methods": {"on_each_member's_sign": {"agree": 2, "disagree": 0}, "on_each_pair's_order": {"agree": 1, "disagree": 0}}, "HSE06 against r²SCAN": {"on_each_member's_sign": {"agree": 2, "disagree": 0}, "on_each_pair's_order": {"agree": 1, "disagree": 0}, "mean_difference": -0.065, "mean_absolute_difference_as_percent_of_the_mean_size": 1.7, "mean_absolute_difference_in_changes_between_members_as_percent_of_their_mean_size": 8.8}, "PBEsol against r²SCAN": {"on_each_member's_sign": {"agree": 2, "disagree": 0}, "on_each_pair's_order": {"agree": 1, "disagree": 0}, "mean_difference": 0.385, "mean_absolute_difference_as_percent_of_the_mean_size": 10.3, "mean_absolute_difference_in_changes_between_members_as_percent_of_their_mean_size": 1.8}}}, {"quantity": "the fall in the conductivity, as a mean over directions, at 300 K with 1e20 defects per cm³, in per cent", "methods_and_checks": ["Each value is from VASP's force constants in that method, our T-matrix for one defect, and phono3py's Boltzmann equation, with our own sum over the three lowest branches. HSE06 and PBEsol take part of their force constants from r²SCAN, so the three aren't independent. Scattering by free carriers is left out, and for dopants that give them the measured added resistivity is typically four times r²SCAN's. For other impurities r²SCAN's is typically off by a factor of 1.6, either way. Both missed our pass mark of 1.5. Defects nearly always lower the conductivity, so the tally of signs says little here."], "members": [{"member": "4H-SiC", "note": "It's at 2a (0, 0, 0).", "r²SCAN": 62.5, "HSE06": 64.2, "PBEsol": 64.8}, {"member": "3C-SiC", "r²SCAN": 62.3, "HSE06": 64.0, "PBEsol": 64.0}], "agreement": {"margin": 1.0, "all methods": {"on_each_member's_sign": {"agree": 2, "disagree": 0}, "on_each_pair's_order": {"agree": 0, "disagree": 0, "too_close_to_tell": 1}}, "HSE06 against r²SCAN": {"on_each_member's_sign": {"agree": 2, "disagree": 0}, "on_each_pair's_order": {"agree": 0, "disagree": 0, "too_close_to_tell": 1}, "mean_difference": 1.7, "mean_absolute_difference_as_percent_of_the_mean_size": 2.7, "mean_absolute_difference_in_changes_between_members_as_percent_of_their_mean_size": null}, "PBEsol against r²SCAN": {"on_each_member's_sign": {"agree": 2, "disagree": 0}, "on_each_pair's_order": {"agree": 0, "disagree": 0, "too_close_to_tell": 1}, "mean_difference": 2.0, "mean_absolute_difference_as_percent_of_the_mean_size": 3.2, "mean_absolute_difference_in_changes_between_members_as_percent_of_their_mean_size": null}}}, {"quantity": "the guest's mean stiffness against being moved alone, as a change in per cent from that of the atom that it replaces", "methods_and_checks": ["Each value is from VASP's force constants in that method, our T-matrix for one defect, and phono3py's Boltzmann equation, with our own sum over the three lowest branches. HSE06 and PBEsol take part of their force constants from r²SCAN, so the three aren't independent. Scattering by free carriers is left out, and for dopants that give them the measured added resistivity is typically four times r²SCAN's. For other impurities r²SCAN's is typically off by a factor of 1.6, either way. Both missed our pass mark of 1.5."], "members": [{"member": "4H-SiC", "note": "It's at 2a (0, 0, 0).", "r²SCAN": 26.0, "HSE06": 26.0, "PBEsol": 27.0}, {"member": "3C-SiC", "r²SCAN": 28.0, "HSE06": 29.0, "PBEsol": 30.0}], "agreement": {"margin": 2.0, "all methods": {"on_each_member's_sign": {"agree": 2, "disagree": 0}, "on_each_pair's_order": {"agree": 0, "disagree": 0, "too_close_to_tell": 1}}, "HSE06 against r²SCAN": {"on_each_member's_sign": {"agree": 2, "disagree": 0}, "on_each_pair's_order": {"agree": 0, "disagree": 0, "too_close_to_tell": 1}, "mean_difference": 0.5, "mean_absolute_difference_as_percent_of_the_mean_size": 1.9, "mean_absolute_difference_in_changes_between_members_as_percent_of_their_mean_size": null}, "PBEsol against r²SCAN": {"on_each_member's_sign": {"agree": 2, "disagree": 0}, "on_each_pair's_order": {"agree": 0, "disagree": 0, "too_close_to_tell": 1}, "mean_difference": 1.5, "mean_absolute_difference_as_percent_of_the_mean_size": 5.6, "mean_absolute_difference_in_changes_between_members_as_percent_of_their_mean_size": null}}}]}